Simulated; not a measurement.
{"formula": "TiMnSi2", "space_group": "Immm", "property": "electric field gradients and quadrupole couplings", "method": {"name": "r²SCAN", "program": "dft", "known_error": "In our tests on 74 crystals, none a known magnet or with a U, 83 quadrupole couplings lay typically 10% from the measured ones, but small ones can be far off, and in four salts with nearly degenerate d orbitals Fe's Mössbauer splittings were mostly 1.6 to 3 times too large."}, "notes": ["The gradients are for atoms at rest. Vzz is the tensor's principal value of largest size. A coupling is the size of eQVzz/h, for the isotope's tabulated quadrupole moment Q (Stone, IAEA, INDC(NDS)-0833, 2021). A site's number counts its element's sites in the structure's order.", "The remaining notes are on the crystal's structure and ground state.", "r²SCAN can give a metal moments that are too large, or that the real one lacks, and can choose the wrong order."], "caution": "Some of these results are doubtful; see the notes after them.", "values": {"sites": {"Ti1": {"Vzz_1e21_V_per_m2": -0.17, "asymmetry": 0.89, "isotope": "49Ti", "quadrupole_coupling_size_MHz": 1.02, "highest_NQR_line_MHz": 0.2}, "Ti2": {"Vzz_1e21_V_per_m2": 3.09, "asymmetry": 0.27, "isotope": "49Ti", "quadrupole_coupling_size_MHz": 18.4, "highest_NQR_line_MHz": 3.92}, "Mn1": {"Vzz_1e21_V_per_m2": -3.87, "asymmetry": 0.39, "Vzz_axis": "along b", "isotope": "55Mn", "quadrupole_coupling_size_MHz": 30.9, "highest_NQR_line_MHz": 9.02}, "Mn2": {"Vzz_1e21_V_per_m2": -3.8, "asymmetry": 0.5, "Vzz_axis": "at 44° to its shortest bond (to Si)", "isotope": "55Mn", "quadrupole_coupling_size_MHz": 30.3, "highest_NQR_line_MHz": 8.7}, "Si1": {"Vzz_1e21_V_per_m2": -3.65, "asymmetry": 0.5}, "Si2": {"Vzz_1e21_V_per_m2": -5.54, "asymmetry": 1.0}, "Si3": {"Vzz_1e21_V_per_m2": 5.19, "asymmetry": 0.97}, "Si4": {"Vzz_1e21_V_per_m2": -4.66, "asymmetry": 0.66}, "Si5": {"Vzz_1e21_V_per_m2": 3.04, "asymmetry": 0.46}}}, "structure": {"cell": {"a": 4.947, "b": 7.716, "c": 16.451}, "sites": [["Ti", "4i", 0, 0, 0.1417], ["Ti", "8l", 0, 0.2649, 0.4066], ["Mn", "4g", 0, 0.249, 0], ["Mn", "8k", 0.25, 0.25, 0.25], ["Si", "4e", 0.2561, 0, 0], ["Si", "4f", 0.2578, 0.5, 0], ["Si", "4i", 0, 0, 0.3031], ["Si", "4j", 0.5, 0, 0.2061], ["Si", "8l", 0, 0.3471, 0.1342]], "relaxed_in": "r²SCAN", "starting_structure": "a calculated one from the Alexandria database"}, "ground_state": {"method": "r²SCAN", "program": "dft", "energy_above_hull_meV_per_atom": 0, "magnetic_order": "antiferromagnetic"}, "notes_on_the_results": {"notes": ["By Löwdin's projections, Mn1's d orbitals hold 6.22 electrons, and dxy + dx²−y² − (dxz + dyz)/2 − dz² is −0.17, with z along the axis of Vzz; Mn2's d orbitals hold 6.01 electrons, and dxy + dx²−y² − (dxz + dyz)/2 − dz² is −0.02, with z along the axis of Vzz. These counts move charge from anions to cations, so they compare only between sites with like neighbours, and to about 0.03 electron. A positive imbalance makes Vzz more positive, but uneven p orbitals, which aren't counted, often outweigh it.", "At Ti1, Ti2, Si1, Si2, Si3, Si4 and Si5, a coarser mesh of k-points may change the gradient by up to a quarter, or by 0.04 × 10²¹ V/m² where it is small.", "The gradients are those of the magnetic state, whose order, uneven filling of the orbitals or slight distortion can give a site a gradient or an asymmetry that the structure's symmetry forbids. Where it makes a site's atoms differ, the largest is given. Vzz runs from −0.17 to −0.12 at Ti1. An NQR line leaves out the hyperfine field of that order, which would split it.", "Where the asymmetry is near 1, Vzz's sign and axis say little."]}, "run_times": {"this_property": ["r²SCAN single point with electric field gradients, 2 runs (48 atoms, spin-polarised): 4.2 min (84 k-points) and 9.4 min (160 k-points) on 16 vCPUs (AMD EPYC).", "r²SCAN single point (48 atoms, 160 k-points, spin-polarised): 11 min on 16 vCPUs (AMD EPYC).", "Together these used 6.5 vCPU-hours."]}}